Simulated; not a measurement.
{"formula": "NaCuUTe3", "space_group": "Cmcm", "property": "orbital make-up of the electronic states", "method": {"name": "r²SCAN+rVV10, with Löwdin's projections of the states", "program": "our DFT code", "known_error": "In our tests on 61 crystals, our DFT code and VASP agreed within 0.05 eV on a centre and 1 point on a share nine times in ten, but another choice of orbitals often changes a share by 10 to 60% of itself, and typically moves a centre by 0.1 eV, or by 0.3 for an early metal's d and 0.7 for a metal's p."}, "notes": ["Our DFT code projects the states on free atoms' orbitals, made orthogonal by Löwdin's method, and our own script averages over energy, so counts and shares are approximate.", "A shell's centre is the mean energy of the middle 80% of its filled states, over all its element's atoms, and its marks are the means around their 10% and 90% points. Its count includes its share of the bonds, so a formally empty shell has one too.", "Energies are from the valence-band top, and states are counted down to −12 eV, or −17 for U 6d, Te 5s and Te 5p. A shell may have gaps between its marks, so its centre is a mean and needn't be a level. Weight in a distant band can pull a mark far out, and the centre too.", "In reality the 5f states of U are much changed by spin–orbit coupling and by correlation, which are left out, so their figures are only a rough guide.", "The shares of the highest filled and the lowest empty state are means over any states that are degenerate with them. Those within 0.3 eV can differ, since a flatter band nearby can outweigh that state.", "The rest of the states lies in shells that aren't named, such as most elements' outer s, or in no orbital, as between the atoms. Most metals' empty p shells aren't projected on, so their neighbours' counts and shares take in part of that weight.", "The d shell of U is wide enough to take in part of the neighbours' states, so its weight in the filled states can be too high.", "These states are calculated without spin–orbit coupling, which would split Te 5p.", "The remaining notes are on the crystal's structure and ground state.", "A partly filled 5f shell has several states in r²SCAN, and a calculation can end in one that is up to 0.1 eV per atom above the lowest, with another gap and another ranking of the magnetic orders.", "The ground state's moments on uranium are the spins alone, without the orbital moments that spin–orbit coupling brings. The real moments on uranium, and their order, may be quite different, or they may vanish.", "r²SCAN+rVV10 can choose the wrong magnetic order, or give one to a crystal that really has none."], "caution": "The crystal's structure or ground state is in some doubt; see the notes after the results.", "structure": {"cell": {"a": 4.252, "b": 14.461, "c": 11.342}, "sites": [["Na", "4c", 0, 0.2415, 0.25], ["Cu", "4c", 0, 0.5275, 0.25], ["U", "4a", 0, 0, 0], ["Te", "4c", 0, 0.9187, 0.25], ["Te", "8f", 0, 0.3589, 0.5724]], "relaxed_in": "r²SCAN+rVV10", "starting_structure": "a calculated one from the Open Quantum Materials Database"}, "values": {"filled_shells": {"Cu 3d": {"electrons_per_atom": 9.8, "centre_eV": -2.28, "lower_mark_eV": -3.2, "upper_mark_eV": -1.0}, "U 6d": {"electrons_per_atom": 2.5, "centre_eV": null, "lower_mark_eV": null, "upper_mark_eV": -1.0}, "U 5f": {"electrons_per_atom": 3.0, "centre_eV": -0.53, "lower_mark_eV": -1.9, "upper_mark_eV": -0.1}, "Te 5s": {"electrons_per_atom": 1.7, "centre_eV": -10.73, "lower_mark_eV": -11.3, "upper_mark_eV": -8.5}, "Te 5p": {"electrons_per_atom": 4.5, "centre_eV": -2.32, "lower_mark_eV": -4.0, "upper_mark_eV": -0.7}}, "shares_within_0.3_eV_of_the_valence_band_top_percent": {"U 5f": 76, "Te 5p": 18, "Cu 3d": 3, "U 6d": 2, "the rest": 1}, "shares_within_0.3_eV_of_the_conduction_band_bottom_percent": {"U 5f": 77, "Te 5p": 13, "U 6d": 5, "Cu 3d": 2, "Te 5s": 1, "the rest": 2}, "shares_of_the_highest_filled_state_percent": {"U 5f": 66, "Te 5p": 30, "Cu 3d": 2, "U 6d": 1, "the rest": 1}, "shares_of_the_lowest_empty_state_percent": {"U 5f": 84, "Te 5p": 6, "U 6d": 6, "Cu 3d": 2, "the rest": 1}}, "ground_state": {"method": "r²SCAN+rVV10", "program": "our DFT code", "energy_above_hull_meV_per_atom": 0, "magnetic_order": "antiferromagnetic"}, "notes_on_the_results": {"notes": ["Part of U 6d lies far down, among the s bands, which pull its lower mark down to −10.5 eV, and can pull its centre too, which comes out at −3.36 eV, so neither is given as a value.", "The remaining notes are on the crystal's structure and ground state.", "The ground state's band edges weren't searched for again with spin–orbit coupling, so its gap with that may be too wide.", "In r²SCAN+rVV10, a gap as narrow as this crystal's is often half the real one, or less."]}, "run_times": {"this_property": ["Our DFT code, r²SCAN+rVV10 single point with density of states (24 atoms, 48 k-points, 280-point k-mesh for the density of states, spin-polarised): 8.8 min on 16 vCPUs (Intel Xeon)."]}}